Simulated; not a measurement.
{"formula": "SrSnN2", "space_group": "I-42d", "property": "Mössbauer parameters", "of": {"nucleus": "119Sn"}, "method": {"name": "r²SCAN", "program": "dft", "known_error": "In our tests its isomer shifts missed 27 measured ones by 0.12 mm/s on average, and its splittings were typically a quarter off, and too large for tin(II)."}, "notes": ["The parameters are for atoms at rest. Velocities are for the γ ray of 23.87 keV. The splitting has the sign of eQVzz, for the excited level's tabulated quadrupole moment Q of −132 mb (Stone, IAEA, INDC(NDS)-0833, 2021).", "The isomer shift is against CaSnO₃ or SnO₂, from the density at the nucleus by a straight line that is fitted to the measured shifts of 27 sites. How well it ranks similar crystals hasn't been tested.", "Spin–orbit coupling is left out, which can move the gradients at and beside Sn. In our tests it moved some heavy elements' by next to nothing, and Bi's in Bi₂Se₃ by over half.", "The remaining notes are on the crystal's structure and ground state.", "The gap in r²SCAN is typically 20 to 30% too narrow, by our tests."], "structure": {"cell": {"a": 5.926, "c": 7.742}, "sites": [["Sr", "4a", 0, 0, 0], ["Sn", "4b", 0, 0, 0.5], ["N", "8d", 0.3167, 0.25, 0.125]], "relaxed_in": "r²SCAN", "starting_structure": "a calculated one from the Alexandria database"}, "values": {"sites": {"Sn": {"isomer_shift_mm_per_s": 0.94, "quadrupole_splitting_mm_per_s": -0.7, "Vzz_1e21_V_per_m2": 8.43, "asymmetry": 0, "Vzz_axis": "along c"}}}, "ground_state": {"method": "r²SCAN", "program": "dft", "energy_above_hull_meV_per_atom": 0, "magnetic_order": "none"}, "notes_on_the_results": {"notes": ["By Löwdin's projections, Sn's valence shell holds 0.94 s and 1.77 p electrons, of which the p orbital along the axis of Vzz holds 0.60 electrons, and the two across it 0.59 each on average. These counts move charge from anions to cations, so they compare only between sites with like neighbours, and to about 0.03 electron. In our tests an imbalance of under 0.2 electron followed the gradient poorly. In a few test crystals an s electron was worth about +3.6 mm/s of shift, and a p electron −0.4."]}, "run_times": {"this_property": ["r²SCAN single point with electric field gradients (8 atoms, 7×7×7 k-mesh): 9 s on 4 vCPUs (AMD EPYC).", "r²SCAN single point (8 atoms, 7×7×7 k-mesh): 11 s on 4 vCPUs (AMD EPYC).", "Together these used 80 vCPU-seconds."]}}